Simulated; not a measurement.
{"formula": "C12H6N2O4Pb", "space_group": "Pmn2_1", "property": "Raman spectrum", "method": {"name": "harmonic modes at Γ, from force constants by displacements in r²SCAN+rVV10, and Born charges and Raman tensors by perturbation theory in r²SCAN, with Placzek's formula for a powder's areas at 532 nm and 300 K, off resonance", "program": "The DFT code, with our own scripts for the modes, their symmetries and their areas", "known_error": "In our tests on 40 insulators, half of 110 measured Raman lines were met within 1.4%, and nine in ten within 7%; the line of largest area was the one that is measured strongest in 8 of 10 crystals (whose spectra we took from memory), and no efficiency was set against a measured one."}, "notes": ["Strongest means of largest area. Widths aren't calculated, and a narrow line may stand taller.", "Only a few kinds of bond are examined in naming a mode's motion, so it may also stretch others.", "Polar modes are given at their transverse frequencies, with only the Raman area that is scattered within about 15 cm⁻¹ of those. Their longitudinal and oblique waves scatter at other frequencies, and are left out of the lines, the total and the shares.", "The vibrations are calculated without spin–orbit coupling, which can shift them with such heavy atoms.", "Stability away from Γ wasn't calculated.", "The remaining notes are on the crystal's structure and ground state.", "The gap in r²SCAN+rVV10 is typically 20 to 30% too narrow, by our tests."], "caution": "Some of these results are doubtful; see the notes after them.", "structure": {"cell": {"a": 14.695, "b": 3.862, "c": 9.051}, "sites": [["Pb", "2a", 0, 0.3403, -0.0239], ["C", "4b", 0.0501, 0.1659, 0.3469], ["C", "4b", 0.0999, 1.03, 0.4644], ["C", "4b", 0.164, 0.6849, 0.8513], ["C", "4b", 0.181, 0.3622, 0.2344], ["C", "4b", 0.1933, 0.0681, 0.4646], ["C", "4b", 0.2358, 0.2419, 0.3492], ["O", "4b", 0.1196, 0.805, 0.9626], ["O", "4b", 0.1298, 0.501, 0.7532], ["N", "4b", 0.0912, 0.3227, 0.2318], ["H", "4b", 0.0676, 0.9009, 0.5565], ["H", "4b", 0.2108, 0.5017, 0.1426], ["H", "4b", 0.2332, -0.0284, 0.5559]], "relaxed_in": "r²SCAN+rVV10", "starting_structure": "a measured one from the Crystallography Open Database"}, "values": {"lines_allowed_by_symmetry": 147, "strongest_line_cm-1": 1317, "strongest_line_percent_of_area": 17, "strongest_line_efficiency_1e-9_per_cm_per_sr": 880, "total_efficiency_1e-9_per_cm_per_sr": 5300, "lines": [{"frequency_cm-1": 36, "symmetry": "A2", "area_percent_of_strongest": null, "kinetic_energy_and_motion": "C 49%, O 26%, Pb 20%"}, {"frequency_cm-1": 36, "symmetry": "A1", "area_percent_of_strongest": null, "kinetic_energy_and_motion": "Pb 80%"}, {"frequency_cm-1": 53, "symmetry": "B2", "area_percent_of_strongest": "<1", "kinetic_energy_and_motion": "Pb 79%"}, {"frequency_cm-1": 65, "symmetry": "B1", "area_percent_of_strongest": 2, "kinetic_energy_and_motion": "C 61%, O 27%; turns C₁₂H₆O₄N₂ groups"}, {"frequency_cm-1": 71, "symmetry": "B2", "area_percent_of_strongest": 5, "kinetic_energy_and_motion": "Pb 48%, C 42%"}, {"frequency_cm-1": 76, "symmetry": "A1", "area_percent_of_strongest": 13, "kinetic_energy_and_motion": "C 76%; shifts C₁₂H₆O₄N₂ groups"}, {"frequency_cm-1": 79, "symmetry": "A2", "area_percent_of_strongest": 8, "kinetic_energy_and_motion": "C 43%, Pb 32%, O 18%"}, {"frequency_cm-1": 83, "symmetry": "A1", "area_percent_of_strongest": 7, "kinetic_energy_and_motion": "Pb 48%, C 28%, O 20%"}, {"frequency_cm-1": 90, "symmetry": "B2", "area_percent_of_strongest": 2, "kinetic_energy_and_motion": "O 59%, C 21%, Pb 16%; bends C₁₂H₆O₄N₂ groups"}, {"frequency_cm-1": 91, "symmetry": "A2", "area_percent_of_strongest": 7, "kinetic_energy_and_motion": "O 67%, C 28%; turns C₁₂H₆O₄N₂ groups"}, {"frequency_cm-1": 97, "symmetry": "A1", "area_percent_of_strongest": 8, "kinetic_energy_and_motion": "O 64%, C 23%"}, {"frequency_cm-1": 98, "symmetry": "A2", "area_percent_of_strongest": "<1", "kinetic_energy_and_motion": "C 47%, O 38%; bends C₁₂H₆O₄N₂ groups"}, {"frequency_cm-1": 100, "symmetry": "B1", "area_percent_of_strongest": 1, "kinetic_energy_and_motion": "O 64%, C 31%; bends C₁₂H₆O₄N₂ groups"}, {"frequency_cm-1": 109, "symmetry": "B1", "area_percent_of_strongest": 7, "kinetic_energy_and_motion": "C 50%, O 38%; turns C₁₂H₆O₄N₂ groups"}, {"frequency_cm-1": 118, "symmetry": "A1", "area_percent_of_strongest": 15, "kinetic_energy_and_motion": "C 40%, N 23%, O 19%; turns C₁₂H₆O₄N₂ groups"}, {"frequency_cm-1": 121, "symmetry": "B1", "area_percent_of_strongest": 4, "kinetic_energy_and_motion": "Pb 40%, C 30%, O 23%"}, {"frequency_cm-1": 122, "symmetry": "B2", "area_percent_of_strongest": 1, "kinetic_energy_and_motion": "O 71%, C 24%"}, {"frequency_cm-1": 126, "symmetry": "A2", "area_percent_of_strongest": "<1", "kinetic_energy_and_motion": "Pb 46%, C 33%"}, {"frequency_cm-1": 136, "symmetry": "B2", "area_percent_of_strongest": 1, "kinetic_energy_and_motion": "C 66%; shifts C₁₂H₆O₄N₂ groups"}, {"frequency_cm-1": 140, "symmetry": "A2", "area_percent_of_strongest": 2, "kinetic_energy_and_motion": "C 56%, N 33%; bends C₁₂H₆O₄N₂ groups"}, {"frequency_cm-1": 153, "symmetry": "A1", "area_percent_of_strongest": "<1", "kinetic_energy_and_motion": "O 77%, C 17%; bends C₁₂H₆O₄N₂ groups"}, {"frequency_cm-1": 154, "symmetry": "B1", "area_percent_of_strongest": "<1", "kinetic_energy_and_motion": "C 42%, O 27%, N 21%; bends C₁₂H₆O₄N₂ groups"}, {"frequency_cm-1": 155, "symmetry": "B2", "area_percent_of_strongest": 1, "kinetic_energy_and_motion": "O 79%; bends C₁₂H₆O₄N₂ groups"}, {"frequency_cm-1": 163, "symmetry": "A1", "area_percent_of_strongest": "<1", "kinetic_energy_and_motion": "O 40%, C 37%, N 16%; bends C₁₂H₆O₄N₂ groups"}, {"frequency_cm-1": 183, "symmetry": "B2", "area_percent_of_strongest": 5, "kinetic_energy_and_motion": "C 48%, N 33%"}, {"frequency_cm-1": 198, "symmetry": "B1", "area_percent_of_strongest": 1, "kinetic_energy_and_motion": "O 58%, C 24%, N 15%; bends C₁₂H₆O₄N₂ groups"}, {"frequency_cm-1": 198, "symmetry": "A2", "area_percent_of_strongest": 3, "kinetic_energy_and_motion": "O 77%, C 20%; bends C₁₂H₆O₄N₂ groups"}, {"frequency_cm-1": 221, "symmetry": "A2", "area_percent_of_strongest": "<1", "kinetic_energy_and_motion": "O 59%, C 32%; bends C₁₂H₆O₄N₂ groups"}, {"frequency_cm-1": 224, "symmetry": "B2", "area_percent_of_strongest": "<1", "kinetic_energy_and_motion": "C 72%, O 19%; bends C₁₂H₆O₄N₂ groups"}, {"frequency_cm-1": 234, "symmetry": "B1", "area_percent_of_strongest": "<1", "kinetic_energy_and_motion": "O 56%, C 34%; bends C₁₂H₆O₄N₂ groups"}, {"frequency_cm-1": 235, "symmetry": "A1", "area_percent_of_strongest": "<1", "kinetic_energy_and_motion": "C 77%, O 17%; bends C₁₂H₆O₄N₂ groups"}, {"frequency_cm-1": 251, "symmetry": "A1", "area_percent_of_strongest": "<1", "kinetic_energy_and_motion": "O 47%, C 45%; bends C₁₂H₆O₄N₂ groups"}, {"frequency_cm-1": 255, "symmetry": "B2", "area_percent_of_strongest": "<1", "kinetic_energy_and_motion": "C 47%, O 43%; bends C₁₂H₆O₄N₂ groups"}, {"frequency_cm-1": 294, "symmetry": "B2", "area_percent_of_strongest": "<1", "kinetic_energy_and_motion": "O 43%, C 42%; bends C₁₂H₆O₄N₂ groups"}, {"frequency_cm-1": 299, "symmetry": "A1", "area_percent_of_strongest": "<1", "kinetic_energy_and_motion": "C 43%, O 41%; bends C₁₂H₆O₄N₂ groups"}, {"frequency_cm-1": 305, "symmetry": "A2", "area_percent_of_strongest": 2, "kinetic_energy_and_motion": "C 67%; bends C₁₂H₆O₄N₂ groups"}, {"frequency_cm-1": 306, "symmetry": "B1", "area_percent_of_strongest": "<1", "kinetic_energy_and_motion": "C 65%; bends C₁₂H₆O₄N₂ groups"}, {"frequency_cm-1": 401, "symmetry": "A2", "area_percent_of_strongest": "<1", "kinetic_energy_and_motion": "C 42%, N 28%, O 17%; bends C₁₂H₆O₄N₂ groups"}, {"frequency_cm-1": 402, "symmetry": "B1", "area_percent_of_strongest": "<1", "kinetic_energy_and_motion": "O 50%, C 37%; bends C₁₂H₆O₄N₂ groups"}, {"frequency_cm-1": 408, "symmetry": "A2", "area_percent_of_strongest": "<1", "kinetic_energy_and_motion": "C 39%, O 38%, N 17%; bends C₁₂H₆O₄N₂ groups"}, {"frequency_cm-1": 408, "symmetry": "A1", "area_percent_of_strongest": "<1", "kinetic_energy_and_motion": "C 52%, H 24%, N 24%; bends C₁₂H₆O₄N₂ groups"}, {"frequency_cm-1": 423, "symmetry": "B1", "area_percent_of_strongest": "<1", "kinetic_energy_and_motion": "C 55%, N 25%, H 17%; bends C₁₂H₆O₄N₂ groups"}, {"frequency_cm-1": 434, "symmetry": "B2", "area_percent_of_strongest": "<1", "kinetic_energy_and_motion": "C 62%, H 24%; bends C₁₂H₆O₄N₂ groups"}, {"frequency_cm-1": 446, "symmetry": "B1", "area_percent_of_strongest": "<1", "kinetic_energy_and_motion": "C 46%, O 26%, N 21%; bends C₁₂H₆O₄N₂ groups"}, {"frequency_cm-1": 447, "symmetry": "A2", "area_percent_of_strongest": "<1", "kinetic_energy_and_motion": "C 48%, N 23%, O 23%; bends C₁₂H₆O₄N₂ groups"}, {"frequency_cm-1": 454, "symmetry": "B2", "area_percent_of_strongest": "<1", "kinetic_energy_and_motion": "C 68%, H 16%; bends C₁₂H₆O₄N₂ groups"}, {"frequency_cm-1": 473, "symmetry": "A1", "area_percent_of_strongest": "<1", "kinetic_energy_and_motion": "C 75%; bends C₁₂H₆O₄N₂ groups"}, {"frequency_cm-1": 524, "symmetry": "B2", "area_percent_of_strongest": "<1", "kinetic_energy_and_motion": "C 47%, O 46%; bends C₁₂H₆O₄N₂ groups"}, {"frequency_cm-1": 527, "symmetry": "A1", "area_percent_of_strongest": 2, "kinetic_energy_and_motion": "C 49%, O 44%; bends C₁₂H₆O₄N₂ groups"}, {"frequency_cm-1": 538, "symmetry": "B1", "area_percent_of_strongest": "<1", "kinetic_energy_and_motion": "C 46%, O 33%; bends C₁₂H₆O₄N₂ groups"}, {"frequency_cm-1": 540, "symmetry": "A1", "area_percent_of_strongest": "<1", "kinetic_energy_and_motion": "C 43%, O 39%; bends C₁₂H₆O₄N₂ groups"}, {"frequency_cm-1": 541, "symmetry": "B2", "area_percent_of_strongest": "<1", "kinetic_energy_and_motion": "C 44%, O 37%, N 16%; bends C₁₂H₆O₄N₂ groups"}, {"frequency_cm-1": 543, "symmetry": "A2", "area_percent_of_strongest": "<1", "kinetic_energy_and_motion": "C 44%, O 38%; bends C₁₂H₆O₄N₂ groups"}, {"frequency_cm-1": 549, "symmetry": "B1", "area_percent_of_strongest": "<1", "kinetic_energy_and_motion": "C 63%, H 30%; bends C₁₂H₆O₄N₂ groups"}, {"frequency_cm-1": 580, "symmetry": "A2", "area_percent_of_strongest": "<1", "kinetic_energy_and_motion": "C 73%, H 24%; bends C₁₂H₆O₄N₂ groups"}, {"frequency_cm-1": 650, "symmetry": "A2", "area_percent_of_strongest": "<1", "kinetic_energy_and_motion": "C 70%, N 25%; bends C₁₂H₆O₄N₂ groups"}, {"frequency_cm-1": 657, "symmetry": "B1", "area_percent_of_strongest": 3, "kinetic_energy_and_motion": "C 69%, N 26%; bends C₁₂H₆O₄N₂ groups"}, {"frequency_cm-1": 665, "symmetry": "A1", "area_percent_of_strongest": 1, "kinetic_energy_and_motion": "C 65%, N 30%; bends C₁₂H₆O₄N₂ groups"}, {"frequency_cm-1": 670, "symmetry": "B2", "area_percent_of_strongest": "<1", "kinetic_energy_and_motion": "C 66%, N 29%; bends C₁₂H₆O₄N₂ groups"}, {"frequency_cm-1": 708, "symmetry": "B1", "area_percent_of_strongest": "<1", "kinetic_energy_and_motion": "C 65%, O 24%; bends C₁₂H₆O₄N₂ groups"}, {"frequency_cm-1": 711, "symmetry": "A2", "area_percent_of_strongest": "<1", "kinetic_energy_and_motion": "C 63%, O 26%; bends C₁₂H₆O₄N₂ groups"}, {"frequency_cm-1": 742, "symmetry": "B2", "area_percent_of_strongest": "<1", "kinetic_energy_and_motion": "C 68%, N 21%; bends C₁₂H₆O₄N₂ groups"}, {"frequency_cm-1": 744, "symmetry": "A1", "area_percent_of_strongest": "<1", "kinetic_energy_and_motion": "C 70%, N 18%; bends C₁₂H₆O₄N₂ groups"}, {"frequency_cm-1": 744, "symmetry": "A2", "area_percent_of_strongest": "<1", "kinetic_energy_and_motion": "C 60%, H 23%; bends C₁₂H₆O₄N₂ groups"}, {"frequency_cm-1": 748, "symmetry": "B1", "area_percent_of_strongest": "<1", "kinetic_energy_and_motion": "C 61%, H 21%; bends C₁₂H₆O₄N₂ groups"}, {"frequency_cm-1": 772, "symmetry": "B2", "area_percent_of_strongest": "<1", "kinetic_energy_and_motion": "C 58%, O 28%; bends C₁₂H₆O₄N₂ groups"}, {"frequency_cm-1": 773, "symmetry": "A1", "area_percent_of_strongest": 1, "kinetic_energy_and_motion": "C 55%, O 32%; bends C₁₂H₆O₄N₂ groups"}, {"frequency_cm-1": 783, "symmetry": "B2", "area_percent_of_strongest": "<1", "kinetic_energy_and_motion": "C 61%, H 24%; bends C₁₂H₆O₄N₂ groups"}, {"frequency_cm-1": 794, "symmetry": "A1", "area_percent_of_strongest": "<1", "kinetic_energy_and_motion": "C 66%, H 21%; bends C₁₂H₆O₄N₂ groups"}, {"frequency_cm-1": 820, "symmetry": "B1", "area_percent_of_strongest": "<1", "kinetic_energy_and_motion": "C 78%; bends C₁₂H₆O₄N₂ groups"}, {"frequency_cm-1": 824, "symmetry": "A2", "area_percent_of_strongest": 1, "kinetic_energy_and_motion": "C 80%; bends C₁₂H₆O₄N₂ groups"}, {"frequency_cm-1": 847, "symmetry": "B1", "area_percent_of_strongest": "<1", "kinetic_energy_and_motion": "O 45%, C 42%"}, {"frequency_cm-1": 851, "symmetry": "A2", "area_percent_of_strongest": "<1", "kinetic_energy_and_motion": "O 45%, C 42%"}, {"frequency_cm-1": 867, "symmetry": "B2", "area_percent_of_strongest": 4, "kinetic_energy_and_motion": "C 48%, O 34%, N 15%; stretches C–C symmetrically"}, {"frequency_cm-1": 867, "symmetry": "A1", "area_percent_of_strongest": 12, "kinetic_energy_and_motion": "C 51%, O 31%, N 15%; stretches C–C symmetrically"}, {"frequency_cm-1": 877, "symmetry": "A2", "area_percent_of_strongest": "<1", "kinetic_energy_and_motion": "H 50%, C 48%; bends C₁₂H₆O₄N₂ groups"}, {"frequency_cm-1": 878, "symmetry": "A1", "area_percent_of_strongest": "<1", "kinetic_energy_and_motion": "H 61%, C 37%; bends C₁₂H₆O₄N₂ groups"}, {"frequency_cm-1": 879, "symmetry": "B1", "area_percent_of_strongest": "<1", "kinetic_energy_and_motion": "C 52%, H 46%; bends C₁₂H₆O₄N₂ groups"}, {"frequency_cm-1": 879, "symmetry": "B2", "area_percent_of_strongest": "<1", "kinetic_energy_and_motion": "H 54%, C 44%; bends C₁₂H₆O₄N₂ groups"}, {"frequency_cm-1": 977, "symmetry": "B1", "area_percent_of_strongest": "<1", "kinetic_energy_and_motion": "H 66%, C 34%; bends C₁₂H₆O₄N₂ groups"}, {"frequency_cm-1": 984, "symmetry": "B2", "area_percent_of_strongest": "<1", "kinetic_energy_and_motion": "H 70%, C 30%; bends C₁₂H₆O₄N₂ groups"}, {"frequency_cm-1": 986, "symmetry": "A2", "area_percent_of_strongest": "<1", "kinetic_energy_and_motion": "H 68%, C 32%; bends C₁₂H₆O₄N₂ groups"}, {"frequency_cm-1": 986, "symmetry": "A1", "area_percent_of_strongest": "<1", "kinetic_energy_and_motion": "H 69%, C 30%; bends C₁₂H₆O₄N₂ groups"}, {"frequency_cm-1": 1015, "symmetry": "A2", "area_percent_of_strongest": "<1", "kinetic_energy_and_motion": "H 69%, C 30%; bends C₁₂H₆O₄N₂ groups"}, {"frequency_cm-1": 1022, "symmetry": "A1", "area_percent_of_strongest": "<1", "kinetic_energy_and_motion": "H 69%, C 28%; bends C₁₂H₆O₄N₂ groups"}, {"frequency_cm-1": 1028, "symmetry": "B1", "area_percent_of_strongest": "<1", "kinetic_energy_and_motion": "H 71%, C 28%; bends C₁₂H₆O₄N₂ groups"}, {"frequency_cm-1": 1032, "symmetry": "B2", "area_percent_of_strongest": "<1", "kinetic_energy_and_motion": "H 73%, C 26%; bends C₁₂H₆O₄N₂ groups"}, {"frequency_cm-1": 1035, "symmetry": "A2", "area_percent_of_strongest": "<1", "kinetic_energy_and_motion": "C 45%, H 33%, N 21%; bends C₁₂H₆O₄N₂ groups"}, {"frequency_cm-1": 1038, "symmetry": "A1", "area_percent_of_strongest": "<1", "kinetic_energy_and_motion": "C 47%, H 33%, N 19%; bends C₁₂H₆O₄N₂ groups"}, {"frequency_cm-1": 1038, "symmetry": "B1", "area_percent_of_strongest": "<1", "kinetic_energy_and_motion": "C 49%, H 29%, N 20%; bends C₁₂H₆O₄N₂ groups"}, {"frequency_cm-1": 1044, "symmetry": "B2", "area_percent_of_strongest": "<1", "kinetic_energy_and_motion": "C 49%, H 27%, N 22%; bends C₁₂H₆O₄N₂ groups"}, {"frequency_cm-1": 1077, "symmetry": "B1", "area_percent_of_strongest": "<1", "kinetic_energy_and_motion": "C 81%"}, {"frequency_cm-1": 1077, "symmetry": "A2", "area_percent_of_strongest": "<1", "kinetic_energy_and_motion": "C 84%"}, {"frequency_cm-1": 1137, "symmetry": "A2", "area_percent_of_strongest": "<1", "kinetic_energy_and_motion": "H 78%, C 18%; bends C₁₂H₆O₄N₂ groups"}, {"frequency_cm-1": 1137, "symmetry": "A1", "area_percent_of_strongest": 32, "kinetic_energy_and_motion": "H 51%, C 33%"}, {"frequency_cm-1": 1144, "symmetry": "B2", "area_percent_of_strongest": "<1", "kinetic_energy_and_motion": "H 53%, C 33%"}, {"frequency_cm-1": 1145, "symmetry": "B1", "area_percent_of_strongest": "<1", "kinetic_energy_and_motion": "H 81%, C 17%; bends C₁₂H₆O₄N₂ groups"}, {"frequency_cm-1": 1166, "symmetry": "B1", "area_percent_of_strongest": "<1", "kinetic_energy_and_motion": "C 52%, H 24%, O 19%"}, {"frequency_cm-1": 1169, "symmetry": "A2", "area_percent_of_strongest": "<1", "kinetic_energy_and_motion": "C 52%, H 28%, O 17%"}, {"frequency_cm-1": 1187, "symmetry": "B2", "area_percent_of_strongest": "<1", "kinetic_energy_and_motion": "C 49%, H 40%"}, {"frequency_cm-1": 1194, "symmetry": "A1", "area_percent_of_strongest": 3, "kinetic_energy_and_motion": "C 49%, H 42%"}, {"frequency_cm-1": 1278, "symmetry": "A1", "area_percent_of_strongest": 13, "kinetic_energy_and_motion": "H 55%, C 38%; bends C₁₂H₆O₄N₂ groups"}, {"frequency_cm-1": 1290, "symmetry": "B2", "area_percent_of_strongest": "<1", "kinetic_energy_and_motion": "H 62%, C 35%; bends C₁₂H₆O₄N₂ groups"}, {"frequency_cm-1": 1297, "symmetry": "B1", "area_percent_of_strongest": "<1", "kinetic_energy_and_motion": "H 76%, C 17%; bends C₁₂H₆O₄N₂ groups"}, {"frequency_cm-1": 1298, "symmetry": "A2", "area_percent_of_strongest": "<1", "kinetic_energy_and_motion": "H 67%, C 19%; bends C₁₂H₆O₄N₂ groups"}, {"frequency_cm-1": 1315, "symmetry": "B2", "area_percent_of_strongest": "<1", "kinetic_energy_and_motion": "C 77%, H 19%"}, {"frequency_cm-1": 1317, "symmetry": "A1", "area_percent_of_strongest": 100, "kinetic_energy_and_motion": "C 74%, H 23%"}, {"frequency_cm-1": 1331, "symmetry": "B1", "area_percent_of_strongest": "<1", "kinetic_energy_and_motion": "C 65%, N 23%"}, {"frequency_cm-1": 1335, "symmetry": "A2", "area_percent_of_strongest": "<1", "kinetic_energy_and_motion": "C 73%, O 19%; stretches C–O"}, {"frequency_cm-1": 1337, "symmetry": "A2", "area_percent_of_strongest": "<1", "kinetic_energy_and_motion": "C 66%, N 18%"}, {"frequency_cm-1": 1340, "symmetry": "B1", "area_percent_of_strongest": 2, "kinetic_energy_and_motion": "C 77%, O 17%"}, {"frequency_cm-1": 1348, "symmetry": "A1", "area_percent_of_strongest": 3, "kinetic_energy_and_motion": "C 55%, N 24%"}, {"frequency_cm-1": 1354, "symmetry": "B2", "area_percent_of_strongest": "<1", "kinetic_energy_and_motion": "C 59%, H 21%, N 19%"}, {"frequency_cm-1": 1369, "symmetry": "A1", "area_percent_of_strongest": 68, "kinetic_energy_and_motion": "C 66%, H 19%"}, {"frequency_cm-1": 1371, "symmetry": "B2", "area_percent_of_strongest": 3, "kinetic_energy_and_motion": "C 58%, N 17%"}, {"frequency_cm-1": 1395, "symmetry": "A1", "area_percent_of_strongest": 1, "kinetic_energy_and_motion": "C 61%, N 20%"}, {"frequency_cm-1": 1405, "symmetry": "B2", "area_percent_of_strongest": "<1", "kinetic_energy_and_motion": "C 65%, O 16%"}, {"frequency_cm-1": 1414, "symmetry": "B1", "area_percent_of_strongest": "<1", "kinetic_energy_and_motion": "C 74%; stretches C–C"}, {"frequency_cm-1": 1415, "symmetry": "A2", "area_percent_of_strongest": "<1", "kinetic_energy_and_motion": "C 73%; stretches C–C"}, {"frequency_cm-1": 1485, "symmetry": "B1", "area_percent_of_strongest": "<1", "kinetic_energy_and_motion": "C 57%, H 33%"}, {"frequency_cm-1": 1487, "symmetry": "A2", "area_percent_of_strongest": "<1", "kinetic_energy_and_motion": "C 59%, H 33%"}, {"frequency_cm-1": 1503, "symmetry": "A1", "area_percent_of_strongest": 18, "kinetic_energy_and_motion": "C 73%, H 20%"}, {"frequency_cm-1": 1508, "symmetry": "B2", "area_percent_of_strongest": "<1", "kinetic_energy_and_motion": "C 73%, H 20%"}, {"frequency_cm-1": 1571, "symmetry": "B1", "area_percent_of_strongest": "<1", "kinetic_energy_and_motion": "C 72%, O 24%; stretches C–O antisymmetrically"}, {"frequency_cm-1": 1571, "symmetry": "B2", "area_percent_of_strongest": "<1", "kinetic_energy_and_motion": "C 74%, O 16%"}, {"frequency_cm-1": 1573, "symmetry": "A2", "area_percent_of_strongest": "<1", "kinetic_energy_and_motion": "C 70%, O 27%; stretches C–O antisymmetrically"}, {"frequency_cm-1": 1577, "symmetry": "A1", "area_percent_of_strongest": 16, "kinetic_energy_and_motion": "C 73%, O 16%"}, {"frequency_cm-1": 1606, "symmetry": "A1", "area_percent_of_strongest": 39, "kinetic_energy_and_motion": "C 79%"}, {"frequency_cm-1": 1607, "symmetry": "A2", "area_percent_of_strongest": "<1", "kinetic_energy_and_motion": "C 86%; stretches C–C"}, {"frequency_cm-1": 1610, "symmetry": "B1", "area_percent_of_strongest": 7, "kinetic_energy_and_motion": "C 84%; stretches C–C"}, {"frequency_cm-1": 1612, "symmetry": "B2", "area_percent_of_strongest": 20, "kinetic_energy_and_motion": "C 80%"}, {"frequency_cm-1": 1619, "symmetry": "A1", "area_percent_of_strongest": 98, "kinetic_energy_and_motion": "C 84%; stretches C–C antisymmetrically"}, {"frequency_cm-1": 1624, "symmetry": "B2", "area_percent_of_strongest": 15, "kinetic_energy_and_motion": "C 81%"}, {"frequency_cm-1": 1630, "symmetry": "B1", "area_percent_of_strongest": 4, "kinetic_energy_and_motion": "C 84%; stretches C–C"}, {"frequency_cm-1": 1632, "symmetry": "A2", "area_percent_of_strongest": "<1", "kinetic_energy_and_motion": "C 84%; stretches C–C antisymmetrically"}, {"frequency_cm-1": 3190, "symmetry": "A2", "area_percent_of_strongest": "<1", "kinetic_energy_and_motion": "H 92%; stretches C–H"}, {"frequency_cm-1": 3191, "symmetry": "B1", "area_percent_of_strongest": 2, "kinetic_energy_and_motion": "H 92%; stretches C–H"}, {"frequency_cm-1": 3191, "symmetry": "A1", "area_percent_of_strongest": 3, "kinetic_energy_and_motion": "H 92%; stretches C–H"}, {"frequency_cm-1": 3191, "symmetry": "B2", "area_percent_of_strongest": "<1", "kinetic_energy_and_motion": "H 92%; stretches C–H"}, {"frequency_cm-1": 3197, "symmetry": "B1", "area_percent_of_strongest": "<1", "kinetic_energy_and_motion": "H 92%; stretches C–H"}, {"frequency_cm-1": 3197, "symmetry": "A2", "area_percent_of_strongest": "<1", "kinetic_energy_and_motion": "H 92%; stretches C–H"}, {"frequency_cm-1": 3215, "symmetry": "B2", "area_percent_of_strongest": "<1", "kinetic_energy_and_motion": "H 92%; stretches C–H"}, {"frequency_cm-1": 3215, "symmetry": "A1", "area_percent_of_strongest": "<1", "kinetic_energy_and_motion": "H 92%; stretches C–H"}, {"frequency_cm-1": 3231, "symmetry": "A2", "area_percent_of_strongest": "<1", "kinetic_energy_and_motion": "H 92%; stretches C–H"}, {"frequency_cm-1": 3231, "symmetry": "B1", "area_percent_of_strongest": 4, "kinetic_energy_and_motion": "H 92%; stretches C–H"}, {"frequency_cm-1": 3231, "symmetry": "A1", "area_percent_of_strongest": 7, "kinetic_energy_and_motion": "H 92%; stretches C–H"}, {"frequency_cm-1": 3231, "symmetry": "B2", "area_percent_of_strongest": 1, "kinetic_energy_and_motion": "H 92%; stretches C–H"}], "optical_modes_by_where_symmetry_allows_them": {"Raman": "37A2", "Raman and infrared": "37A1 + 36B1 + 37B2"}, "mean_electronic_permittivity": 3.71}, "ground_state": {"method": "r²SCAN+rVV10", "program": "dft", "energy_above_hull_meV_per_atom": 209, "magnetic_order": "none"}, "notes_on_the_results": {"notes": ["Its lines under 50 cm⁻¹ aren't counted among the strongest, in the shares or in the efficiencies. They lie close to the laser's own line, and their areas go nearly as the inverse square of an unsure frequency. As calculated, and in percent of the strongest line above 50 cm⁻¹, those areas are under 1 at 36 and 5 at 36 cm⁻¹.", "The line at 1619 cm⁻¹ is 98% as strong as the strongest, so a small error could make them change places.", "In the vibration at 1317 cm⁻¹, with the largest move of an atom taken as 0.1 Å, the first-order changes of length include −0.01 to +0.05 Å for C–N (1.33 to 1.35 Å long) and −0.10 to +0.04 Å for C–C (1.38 to 1.50 Å long, and changing most at 1.47).", "For the three strongest lines above 50 cm⁻¹, the sites with at least 15% of the kinetic energy are: C1 (46%) in the A1 line at 1317 cm⁻¹; C2 (25%), C5 (19%) and C4 (19%) in the A1 line at 1619 cm⁻¹; C3 (32%) and C6 (17%) in the A1 line at 1369 cm⁻¹. An element's sites are numbered in the structure's order.", "With a least direct gap of only 2.25 eV in r²SCAN+rVV10, the Raman strengths are rough, and in our test a gap of 1.2 eV gave ZnO the wrong strongest line. They grow fast as a gap narrows, so any error in the gap shows in them, and a laser of 2.33 eV that is near the real gap, or above it, gives other strengths, by resonance.", "The remaining notes are on the crystal's structure and ground state.", "The crystal's relaxation moved far from the starting structure.", "Its volume ends 12% smaller and its cell's c ends 11% shorter than in the measured structure from which it began, which is beyond the usual error."]}, "run_times": {"this_property": ["r²SCAN+rVV10 finite-difference Γ-point phonons with their ground state (50 atoms, 36 k-points): 19 min on 16 vCPUs (Intel Xeon).", "r²SCAN DFPT permittivity and Born charges with their ground state (50 atoms, 36 k-points, further k-points of its own for the field's response): 92 s on 16 vCPUs (Intel Xeon).", "r²SCAN DFPT Raman tensors and χ⁽²⁾ with their ground state (50 atoms, 36 k-points, 96-point k-mesh for the density and further k-points of its own for the field's response): 6.0 min on 16 vCPUs (Intel Xeon).", "Together these used 7.0 vCPU-hours."]}}